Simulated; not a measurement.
{"formula": "La4GeBi2", "space_group": "I-42d", "property": "relaxed structure and formation energy", "method": {"name": "r²SCAN+rVV10", "program": "our DFT code", "known_error": "On compounds with a large volume per atom in our tests, it missed measured formation enthalpies by 0.06 eV per atom and volumes by 1.7% on average. Its competing phases and elements may have used any of our builds. Put on one zero, their energies agreed within 0.13 meV per atom in nine of ten, but about one magnetic run in fifty ended in another state."}, "notes": ["A learned potential took the relaxation's first steps, and DFT finished it. No distortion of lower symmetry was looked for, except any that an order of spins or orbitals brings, so the crystal may be unstable against one.", "The values with spin–orbit coupling rest on a further run, with no atom moved and the spins started along c. All the others leave it out. In our tests on six compounds, our DFT code and VASP differed by 0.01 eV per atom on average in the coupling's effect on the formation energy.", "The hull is built from a list of measured and predicted phases of these elements, in the same method. Most of those were relaxed by a learned potential and then loosely by DFT, which in a few left the potential's cell as it was.", "Without spin–orbit coupling, which lowers free atoms of Tl, Pb, Bi and Po, the cohesive energy is too high.", "The states at the Fermi level are averaged over about 0.1 eV.", "The formation energy is relative to double hcp La, diamond Ge and rhombohedral Bi.", "Our list of phases has no other structure of this formula, so none was compared."], "caution": "Some of these results are doubtful; see the notes after them.", "values": {"formation_energy_eV_per_atom": -1.078, "energy_above_hull_meV_per_atom": 20, "cohesive_energy_eV_per_atom": 4.8, "band_gap_eV": 0.0, "states_at_fermi_level_per_eV_per_atom": 0.65, "unenhanced_sommerfeld_coefficient_mJ_per_K2_per_mol_of_atoms": 1.53, "density_g_per_cm3": 7.63, "volume_Å3_per_atom": 32.51, "magnetic_order": "ferromagnetic", "kind_of_order_is_decided_in_this_method": true, "net_moment_μB_per_formula_unit": 1.69, "formation_energy_with_spin_orbit_eV_per_atom": -1.067, "band_gap_with_spin_orbit_eV": 0.0, "states_at_fermi_level_with_spin_orbit_per_eV_per_atom": 0.64, "dimensions_of_bonding": 3, "is_polar": false, "nearest_neighbours_Å": {"La–Ge": 3.05, "La–Bi": 3.26}, "neighbours": {"La": "2 Ge at 3.05 and 3.52 Å, 4 Bi at 3.26 to 3.53 Å and 3 La (1 at 3.52, 1 at 3.82 and 1 at 3.97 Å)", "Ge": "8 La (4 at 3.05 and 4 at 3.52 Å)", "Bi": "8 La at 3.26 to 3.53 Å"}, "lowest_mixture_of_other_formulas": [{"formula": "La5GeBi2", "space_group": "Pnma", "share_of_atoms": 0.457, "formation_energy_eV_per_atom": -0.994, "structure_is_by_analogy": true}, {"formula": "LaBi", "space_group": "Fm-3m", "share_of_atoms": 0.343, "formation_energy_eV_per_atom": -1.305, "structure_is_from": "the Materials Project"}, {"formula": "La4Ge3", "space_group": "I-43d", "share_of_atoms": 0.2, "formation_energy_eV_per_atom": -0.979, "structure_is_by_analogy": true}], "energy_above_that_mixture_meV_per_atom": 20}, "structure": {"cell": {"a": 9.618, "c": 9.842}, "sites": [["La", "16e", 0.0688, 0.1944, 0.2953], ["Ge", "4a", 0, 0, 0], ["Bi", "8d", 0.3871, 0.25, 0.125]], "relaxed_in": "r²SCAN+rVV10", "before_relaxation": {"source": "a calculated one, made by putting other elements into a structure from the Materials Project or the Crystallography Open Database and relaxing it with the learned potential PET-OMat", "space_group": "I-42d", "cell": {"a": 9.668, "c": 9.816}, "sites": [["La", "16e", 0.0689, 0.1919, 0.295], ["Ge", "4a", 0, 0, 0], ["Bi", "8d", 0.3844, 0.25, 0.125]]}}, "notes_on_the_results": {"notes": ["DFT often gives a metal weak moments that the real one lacks, so this one's may not be real."]}, "run_times": {"relaxation_and_ground_state": ["The learned potential PET-MAD, first guess at the structure, which DFT may not use (14 atoms): 10 s on 4 vCPUs (Intel Xeon).", "Our DFT code, r²SCAN+rVV10 single point, 2 runs (14 atoms): 28 s (5×5×5 k-mesh, light settings) and 35 s (3×3×3 k-mesh, spin-polarised) on 4 vCPUs (AMD EPYC).", "Our DFT code, r²SCAN+rVV10 single point, 11 runs: from 16 s (14 atoms, 192 k-points) to 1.7 min (14 atoms, 5×5×5 k-mesh, spin-polarised, light settings) on 16 vCPUs (AMD EPYC), summing to 9.3 min.", "Our DFT code, r²SCAN+rVV10 relaxation, 2 runs (14 atoms, 5×5×5 k-mesh): 26 s (5 steps) and 54 s (spin-polarised, 6 steps) on 16 vCPUs (AMD EPYC).", "Our DFT code, r²SCAN+rVV10 single point with band energies (14 atoms, 192 k-points, bands at 59 k-points, spin-polarised): 62 s on 16 vCPUs (AMD EPYC).", "Our DFT code, r²SCAN+rVV10 single point with density of states (14 atoms, 45 k-points, 360-point k-mesh for the density of states, spin-polarised): 39 s on 16 vCPUs (AMD EPYC).", "Our DFT code, r²SCAN+rVV10+SOC single point with density of states (14 atoms, 45 k-points, 360-point k-mesh for the density of states): 80 s on 16 vCPUs (AMD EPYC).", "Together these used 3.7 vCPU-hours."]}}